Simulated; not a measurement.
{"formula": "K2Zn6O7", "space_group": "P4_2/mnm", "property": "band gap under pressure", "method": {"name": "r²SCAN, from cells of slightly less and more volume with the shape and atoms relaxed, at 0 K", "program": "dft", "known_error": "In our tests of r²SCAN on nine mostly stiff crystals without moments, the gap's dE/d ln V was on average 1.0 eV from the measured one and its dE/dP 7 meV per GPa, though a soft crystal's error per GPa can be many times that."}, "notes": ["The remaining notes are on the crystal's structure and ground state.", "The gap of an oxide of Zn, Cd, In or tetravalent Sn in r²SCAN is often half the real one."], "caution": "Some of these results are doubtful; see the notes after them.", "structure": {"cell": {"a": 10.823, "c": 3.318}, "sites": [["K", "4f", 0.3579, 0.3579, 0], ["Zn", "4f", 0.1214, 0.1214, 0], ["Zn", "8i", 0.1521, 0.5869, 0], ["O", "2a", 0, 0, 0], ["O", "4g", 0.3075, 0.6925, 0], ["O", "8i", 0.0042, 0.6878, 0]], "relaxed_in": "r²SCAN", "starting_structure": "a measured one from the Crystallography Open Database"}, "values": {"gap_slope_with_pressure_meV_per_GPa": 18.4, "gap_slope_with_log_volume_eV": -1.83, "least_direct_gap_slope_with_log_volume_eV": -1.83, "hydrostatic_bulk_modulus_GPa": 99.4}, "ground_state": {"method": "r²SCAN", "program": "dft", "energy_above_hull_meV_per_atom": 6, "band_gap_eV": 1.4, "magnetic_order": "none"}, "notes_on_the_results": {"notes": ["With 2% less and more volume (steps of 0.02 in ln V), and the shape and atoms relaxed, the pressure changes by +2.08 and −1.90 GPa, which is a bulk modulus of 99.4 GPa. Each 1% of volume changes a by 0.35% and c by 0.29%.", "The r²SCAN gap changes by +34 meV when squeezed and by −39 meV when stretched, so dE/d ln V is −1.83 eV and dE/dP is 18.4 meV per GPa.", "The gap stays direct, so the least direct gap has nearly the same slope.", "Its elastic constants didn't settle whether the structure is mechanically stable, and these results are for it with its symmetry kept.", "The remaining notes are on the crystal's structure and ground state.", "The crystal's relaxation began in space group P4_2nm with 30 atoms in the primitive cell, and ended within 0.03 Å of the higher symmetry of space group P4_2/mnm."]}, "run_times": {"this_property": ["r²SCAN relaxation in a fixed cell, 5 runs (30 atoms, 108 k-points): from 18 s (1 step) to 42 s (4 steps) on 16 vCPUs (AMD EPYC), summing to 2.3 min.", "r²SCAN single point with band energies, 3 runs (30 atoms, 32 k-points, bands at 49 k-points): 17 to 23 s each on 16 vCPUs (AMD EPYC), summing to 60 s.", "Together these used 53 vCPU-minutes."]}}